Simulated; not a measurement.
{"material": "amorphous Ta₆₂Hf₃₈ oxide", "family": "optical oxide films and glasses", "design": {"base": "Ta", "second": "Hf", "second_percent": 38, "third": null, "third_percent": 0, "fourth": null, "fourth_percent": 0}, "nominal_atomic_percent": {"Hf": 11.48, "O": 69.79, "Ta": 18.73}, "method": "The learned potential PET-MAD-S 1.6 cooled 6 melts of about 96 atoms (starting temperature 4400 to 4500 K) at 96 to 99 K/ps, with its pressure corrected to DFT's, to 45% of their starting temperature, and then to 300 K in a few ps. r²SCAN+rVV10 then relaxed each glass's atoms and volume at 0 K. Springs kept the hot anions from pairing. So fast a quench leaves more disorder than a real glass has, and the composition may really crystallise or unmix. VASP then calculated the cells in r²SCAN+rVV10 at one k-point, without spin. A cell counts as relaxed if no force is over 0.15 eV/Å. A learned potential proposes how the ions follow a strain or a field, and directions in which it slides are pinned. That can leave one cell's modulus a fifth too high. The moduli are Voigt's averages, an upper bound. Neighbours are counted within 1.32 times the cation's usual distance to its three nearest anions, and their means are over the cations. The mean bond length averages each kind of bond's median. The formation energy is from the elements' crystals and molecules, whose runs had their own cutoff and k-meshes, with no correction. The electrons' responses are plain r²SCAN's. The spectrum is of independent electrons on a finer mesh, with the empty bands raised by HSE06's shift. Tauc's line is fitted where α is 30,000 to 200,000 per cm, and no gap is given where it ends well below the cells' lowest transitions. The index is at 633 nm, from ε∞ in a finite field, with that spectrum's dispersion.", "check_against_measurements": {"summary": "Against measurements on dense films and bulk glasses of oxides and oxynitrides, this method's mean error, and its root-mean-square error in a change, were: density 1% low and 5% (45 cases); Young's modulus 18% low and 21% (29 cases); index 1% high and 3% (34 cases); dielectric constant κ 3% low and 37% (76 cases); Tauc gap 13% low and 23% (31 cases, and 1 with no value). Over amorphous materials of all sorts, they were 1% high and 2% for 50 bond lengths, and 1% high and 13% for 53 coordination numbers. No formation energy or thermal conductivity was compared.", "properties": {"density": {"bar": "met", "least_change_taken_as_resolved": "12%"}, "Young's modulus": {"bar": "missed, with an error in a change of 21% (23% among films), against a bar of 11% and 64% for predicting no change", "least_change_taken_as_resolved": "26%"}, "refractive index": {"bar": "missed, with an error in a change of 4.1% among films, against a bar of 3.5% and 19% for predicting no change", "least_change_taken_as_resolved": "7%"}, "dielectric constant κ": {"bar": "missed, with an error in a change of 37% (45% among films), against a bar of 15% and 90% for predicting no change", "least_change_taken_as_resolved": "57%"}, "Tauc gap": {"bar": "missed, with an error in a change of 23%, against a bar of 9% and 39% for predicting no change", "least_change_taken_as_resolved": "26%"}, "mean bond length": {"bar": "missed, with an error in a change of 2.7% among films, against a bar of 2% and 22% for predicting no change", "least_change_taken_as_resolved": "4%"}, "mean coordination number": {"bar": "missed, with an error in a change of 13% (15% among films), against a bar of 10% and 69% for predicting no change", "least_change_taken_as_resolved": "17%"}}}, "density_g_per_cm3": {"mean": 8.111, "standard_error": 0.162, "cells": 6}, "youngs_modulus_gpa": {"mean": 104.562, "standard_error": 6.077, "cells": 6}, "refractive_index": {"mean": 2.083, "standard_error": 0.033, "cells": 4}, "static_dielectric_constant": {"mean": 17.964, "standard_error": 1.665, "cells": 4}, "tauc_gap_ev": {"mean": 4.732, "standard_error": 0.039, "cells": 4}, "mean_coordination": {"mean": 5.914, "standard_error": 0.067, "cells": 6}, "mean_bond_length_angstrom": {"mean": 2.02, "standard_error": 0.006, "cells": 6}, "formation_energy_ev_per_atom": {"mean": -3.255, "standard_error": 0.007, "cells": 6}, "reuss_lower_bound_on_youngs_modulus_gpa": 84.439, "neighbours": {"Hf": {"O": {"number": 6.212, "median_distance_angstrom": 2.094}}, "O": {"Hf": {"number": 1.02, "median_distance_angstrom": 2.094}, "Ta": {"number": 1.54, "median_distance_angstrom": 1.972}}, "Ta": {"O": {"number": 5.731, "median_distance_angstrom": 1.972}}}, "spectrum": {"note": "Near and below the gap it includes the defect states that so fast a quench leaves.", "photon_energy_ev": [3.7, 4.2, 4.7, 5.2, 5.7, 6.2, 6.7, 7.2, 7.7], "epsilon_2": [0.0, 0.0, 0.027, 0.46, 1.786, 3.491, 4.557, 5.073, 5.048]}, "notes_on_the_results": {"remarks": ["HSE06's highest filled and lowest empty levels at Γ, which may be a defect's, lie 4.80, 4.70, 4.57, 4.61 eV apart in the cells. It puts the six levels on each side of the gap 1.07 eV further apart, on average, than r²SCAN does.", "Tauc's line is fitted to the cells' mean r²SCAN spectrum of independent electrons, raised by that much, where α is 30,000 to 200,000 cm⁻¹. α first reaches 10,000 cm⁻¹ at 4.90 eV and 100,000 cm⁻¹ at 5.45 eV.", "The cells' own indices are 2.127, 2.030, 2.152, 2.021, and those cells' mean density is 8.036 g/cm³."]}, "run_times": ["melt and quench on the learned potential PET-MAD-S 1.6 (with VASP's single points, to correct its pressure), 6 runs (96 atoms): 3,017 to 8,851 s each on 4 vCPUs (AMD EPYC, Intel Xeon).", "r²SCAN+rVV10 relaxation in VASP, 6 runs (96 atoms): 338 to 1,571 s each on 16 vCPUs (AMD EPYC, Intel Xeon).", "r²SCAN response to a field in VASP, 4 runs (96 atoms): 864 to 2,220 s each on 16 vCPUs (AMD EPYC, Intel Xeon).", "r²SCAN+rVV10 force constants in VASP, 4 runs (96 atoms): 497 to 602 s each on 16 vCPUs (AMD EPYC, Intel Xeon).", "r²SCAN+rVV10 elastic constants in VASP, 6 runs (96 atoms): 756 to 1,607 s each on 16 vCPUs (AMD EPYC, Intel Xeon).", "HSE06 levels in VASP, 4 runs (96 atoms): 157 to 343 s each on 16 vCPUs (AMD EPYC, Intel Xeon).", "r²SCAN optical spectrum in VASP, 4 runs (96 atoms): 509 to 710 s each on 16 vCPUs (AMD EPYC, Intel Xeon).", "r²SCAN response to a field in VASP (again, by damped steps, as the Born charges had missed their sum rule) (96 atoms): 2,935 s on 16 vCPUs (AMD EPYC)."]}